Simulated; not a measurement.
{"formula": "Ca2SiSe4", "space_group": "Pnma", "property": "point defect", "of": {"defect": "Li on Ca's site", "site": ["Ca", "4c", 0.2275, 0.25, 0.4767]}, "method": {"name": "r²SCAN+rVV10 supercell at one k-point, searched from several starting structures in PBEsol, corrected for its size, and set against HSE06's band edges", "program": "VASP 6.6.1, with our DFT code for the band edges and the permittivity, and pydefect 0.10.1 for the correction", "known_error": "Twenty-four acceptors' levels were 0.26 eV from measured ones on average, and mostly too deep, and localised holes were up to 0.8 eV too deep; formation energies were 0.5 eV off for Schottky and Frenkel pairs, nearly all in halides, and a like calculation of neutral oxygen vacancies was 0.8 eV off."}, "notes": ["Charges from +3 to −1 were calculated, in a supercell of 56 atoms whose images lie 10.7 Å apart. There, at one mean-value k-point, away from Γ, VASP relaxed 17 defect structures with PBEsol, and then, with r²SCAN+rVV10, the best at each charge that the defect held. A relaxation stops, often at its first step in the second functional, once it is predicted to gain under 4 meV more in the first or 8 meV in the second, and that gain is counted. One that runs out of steps may have up to 50 meV left. The size correction (after Kumagai and Oba) uses a static permittivity of 7.8 to 8.6 by axis. Of two sites it is on the one that is lowest at a charge of −1, by 0.05 eV in PBEsol. Its other charges were started only there, and on another site its levels may differ.", "The remaining notes are on the crystal's structure and ground state.", "The gap in r²SCAN+rVV10 is typically 20 to 30% too narrow, by our tests."], "caution": "Some of these results are doubtful; see the notes after them.", "structure": {"cell": {"a": 14.038, "b": 8.527, "c": 6.521}, "sites": [["Ca", "4a", 0, 0, 0], ["Ca", "4c", 0.2275, 0.25, 0.4767], ["Si", "4c", 0.4074, 0.25, 0.9005], ["Se", "4c", 0.0586, 0.25, 0.7297], ["Se", "4c", 0.4085, 0.25, 0.2464], ["Se", "8d", 0.1702, 0.5399, 0.2606]], "relaxed_in": "r²SCAN+rVV10", "starting_structure": "a calculated one from the Materials Project"}, "values": {"host_band_gap_eV": 3.46, "stable_charges": [0, -1], "further_charges_may_be_stable": true, "transition_levels": [{"charges": "0/-1", "above_valence_band_eV": 0.82, "below_conduction_band_eV": 2.64, "kind": "hole localised at the defect"}], "formation_energy_with_fermi_level_at_valence_band_top_eV": {"+1": 1.43, "0": 0.83, "-1": 1.65}, "formation_energy_with_fermi_level_in_mid_gap_eV": -0.08, "growth_for_these_energies": {"favours_the_defect": "most", "chemical_potentials_from_elements_at_0_K_eV": {"Li": -2.24, "Ca": -4.67}, "in_equilibrium_with": ["the phases into which the crystal would decompose, in its place", "elemental Se", "solid CaSe from the Materials Project", "solid SiSe₂ (structure by analogy)", "solid Li₄SiSe₄ from our own calculations"]}, "unpaired_electrons": {"0": 1, "-1": 0}, "capture_of_a_carrier": {"charge_before": 0, "captures": "electron", "zero_phonon_line_eV": 2.64, "relaxation_energy_eV": 0.63, "mean_phonon_energy_meV": 28, "huang_rhys_factor": 22.9, "classical_barrier_to_nonradiative_capture_eV": 1.59, "emission_peak_if_radiative_eV": 2.01, "emission_width_at_300_K_eV": 0.44}}, "ground_state": {"method": "r²SCAN+rVV10", "program": "our DFT code", "energy_above_hull_meV_per_atom": 8, "magnetic_order": "none"}, "notes_on_the_results": {"notes": ["Aligned by the mean electrostatic potential, HSE06's valence-band top lies 0.34 eV below r²SCAN+rVV10's, and its conduction-band bottom 0.28 eV above r²SCAN+rVV10's, whose gap is 2.84 eV with the supercell's settings. Unless it is said below, a deep level stays put while those edges move, so its depth changes by that edge's shift.", "At the level (0/−1) the hole is localised on a pair of Se that were 3.56 Å apart. Its energy is taken from the orbital that it empties, in the distorted cell with that orbital filled, since r²SCAN would spread it out, and moves with the valence-band top from r²SCAN to HSE06. It isn't known whether the defect can turn positive, since no starting structure put a second hole into the first one's distortion.", "At a charge of −1, it has 6 Se at 2.75 to 3.06 Å, where Ca had 6 Se at 2.89 to 2.96 Å. At a charge of 0 the defect has the localised hole. It is shared by two Se, which close from 3.56 to 3.24 Å and hold 44% of its orbital each.", "At a charge of +1 it or the atoms near it can rearrange, but the best such structure that was found misses being stable by 0.60 eV where it comes nearest: it has 6 Se at 2.61 to 3.14 Å, where Ca had 6 Se at 2.89 to 2.96 Å, and lies 0.5 Å off the site, and one Se atom has moved 0.9 Å towards the defect's site, and two Se have formed a bond of 2.45 Å.", "These energies put the crystal 8 meV per atom above its competing phases of other formulas, which is within the functional's error, so it is taken as level with them, which narrows the chemical potentials' range or fixes them.", "At a charge of 0 the defect can capture an electron from the conduction-band bottom, which frees 2.64 eV. The atoms then move, by 3.5 amu^½ Å in mass-weighted distance, and give 0.63 eV to phonons, so the emission peaks at 2.01 eV. Of that relaxation, 0.13 eV is the correction for the cell's size, mostly for the ions' polarisation beyond it. The motion and its forces are only those within the cell. By the forces that set off that motion, the phonons' mean energy is 28 meV, and so the Huang–Rhys factor is 23. That makes the band 0.31 eV wide at half its height in the cold, and 0.44 eV at 300 K. The two states' parabolas cross 1.6 eV up, which is the classical barrier to capture without light. Any error in HSE06's gap passes into these energies. Stiff modes rule the phonons' mean energy, so the Huang–Rhys factor is a lower bound. In our tests in GaN, this method's emission peaks were 0.15 to 0.9 eV too low.", "With the Fermi level less than 1.80 eV below the conduction-band bottom its energy is below zero, so it would form until it had pushed the Fermi level back.", "Only the nearest neighbours are listed, so longer bonds may be left out. HSE06 often makes so wide a gap too narrow, by a few tenths of an eV or, in the widest, by over 2 eV, so levels may lie further from one edge or both than is given, and one just inside the true gap may be missed. The edges' error also passes into the formation energies of charged states, and of those with a shallow or localised carrier.", "The remaining notes are on the crystal's structure and ground state.", "Learned potentials relaxed some other structures of this formula and put them higher, and DFT didn't calculate them, so one may still be lower."]}, "run_times": {"this_property": ["Our DFT code, r²SCAN single point (28 atoms, 12 k-points): 21 s on 4 vCPUs (AMD EPYC).", "Our DFT code, r²SCAN single point (28 atoms, 48 k-points): 18 s on 16 vCPUs (AMD EPYC).", "Our DFT code, r²SCAN single point with band energies, 3 runs (28 atoms, 12 k-points): from 12 s (bands at 12 k-points) to 42 s (bands at 80 k-points) on 16 vCPUs (AMD EPYC), summing to 78 s.", "Our DFT code, HSE06 single point with band energies (28 atoms, 18 k-points, bands at 3 k-points): 4.7 min on 32 vCPUs (AMD EPYC).", "Our DFT code, r²SCAN single point with band energies (28 atoms, 30 k-points, bands at 4 k-points): 15 s on 16 vCPUs (AMD EPYC).", "Our DFT code, r²SCAN DFPT Γ-point phonons, permittivity and Born charges with their ground state (28 atoms, 24 k-points, further k-points of its own for the field's response): 3.1 min on 16 vCPUs (AMD EPYC).", "pydefect, finite-size charge corrections, 26 runs: 2 to 5 s each on 4 vCPUs (AMD EPYC), summing to 82 s.", "Its runs, timed or not, include those on the perfect crystal, and any on an element, but not those behind its hull of competing phases."]}}